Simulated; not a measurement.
{"formula": "HfRh3", "space_group": "Pm-3m", "property": "sound speeds, the Debye temperature, and rough estimates of the thermal conductivity", "method": {"name": "Christoffel's equation for sound, starting from the crystal as relaxed in vdW-DF3-opt2", "program": "VASP 6.6.1", "run_in": "vdW-DF3-opt2", "by_quantity": ["Debye temperature, longitudinal speed of sound, transverse speed of sound: vdW-DF3-opt2, from the elastic constants"], "in_general": "The elastic constants, from strained cells in the ground state's own method, give the speeds and the Debye temperature. Cahill's model gives the conductivity of a glass, and Slack's formula a rough one for the crystal, with no scattering calculated and the anharmonicity guessed from Poisson's ratio. In our test on 51 measured crystals, with r²SCAN's elastic constants, Slack's was typically off by a factor of 2.6, either way. The ground state's own program gives the stresses. Our own scripts fit the elastic constants to them, and apply the published formulas."}, "structure": {"cell": {"a": 3.915}, "sites": [["Hf", "1a", 0, 0, 0], ["Rh", "3c", 0, 0.5, 0.5]], "relaxed_in": "vdW-DF3-opt2", "starting_structure": "a measured one from the Crystallography Open Database"}, "values": {"longitudinal_sound_speed_of_a_polycrystal_in_km/s": 5.46, "shear_sound_speed_of_a_polycrystal_in_km/s": 3.02, "Debye_mean_of_the_sound_speeds_in_km/s": 3.34, "highest_sound_speed_in_any_direction_in_km/s": 5.78, "lowest_sound_speed_in_any_direction_in_km/s": 2.48, "acoustic_impedance_of_a_polycrystal_in_MRayl": 73.6, "Debye_temperature_from_the_elastic_constants_in_K": 403, "least_lattice_thermal_conductivity_at_300_K_by_Cahill's_model_in_W/(m_K)": 0.93, "lattice_thermal_conductivity_at_300_K_by_Slack's_formula_in_W/(m_K)": null}, "notes_on_the_results": {"notes": ["Sound, from the elastic constants by VASP's vdW-DF3-opt2: in a polycrystal 5.46 km/s lengthwise and 3.02 in shear, from a bulk modulus of 237 GPa, a shear modulus of 123 GPa and a density of 13.48 g/cm³. Its acoustic impedance is 73.6 MRayl.", "The three waves' speeds in km/s are 5.08, 3.45 and 3.45 along a. Over all directions they range from 2.48 to 5.78.", "Debye temperature: 403 K, from a mean speed of 3.34 km/s, which is over the single crystal's directions and weights the slowest waves most.", "Cahill's model gives 0.93 W/(m K) at 300 K for the conductivity that its lattice would have as a glass, which is roughly the least that it could have.", "In vdW-DF3-opt2 it is a metal, whose electrons carry and scatter heat, so Slack's estimate is left out."]}, "run_times": {"this_calculation": ["The learned potential PET-OMat, finite-difference Hessian to precondition DFT's relaxation, 2 runs (4 atoms): 1 s each on 4 vCPUs (AMD EPYC).", "VASP, vdW-DF3-opt2 relaxation in a fixed cell for the elastic constants, 2 runs (4 atoms, 19×19×19 k-mesh, 1 step): 5.4 to 5.5 min each on 16 vCPUs (AMD EPYC).", "Together these used 2.9 vCPU-hours."]}}